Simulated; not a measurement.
{"formula": "Hg3AsS4Br", "space_group": "P6_3mc", "property": "the gap in a hybrid whose exact exchange follows the crystal's screening at every distance", "method": {"name": "a range-separated dielectric-dependent hybrid, starting from the crystal as relaxed in r²SCAN", "program": "dft", "run_in": "DD-RSH-CAM with spin–orbit coupling", "in_general": "DD-RSH-CAM (Chen et al., 2018, Phys. Rev. Materials 2, 073803) has full exact exchange at short range, and at long range a share 1/ε∞, by r²SCAN. Elements beyond Ni bring spin–orbit coupling, except beside some lanthanides. Zero-point motion is omitted. On 37 semiconductors without O or Cu, at measured cells, its mean error was 0.16 eV, and plain HSE06's 0.22. Many oxides' gaps are 0.5 to 1 eV too wide. The DFT code gives the permittivity, the screening and the levels. Our own scripts fit the range, and find the band edges, taking levels between the k-mesh's points from a like hybrid of shorter range."}, "notes": ["The DFT code calculated the crystal as relaxed in r²SCAN, with no atom moved, and made its orbitals self-consistent in the dielectric-dependent hybrid DD-RSH-CAM. Here its share of exact exchange falls from 100% at short range to 15.2% at long range, and the rest is PBE's. The share is half way down when two electrons are 0.39 Å apart."], "caution": "Some of these results are doubtful; see the notes after them.", "values": {"band_gap_by_DD-RSH-CAM_in_eV": 2.73, "excess_of_the_least_direct_gap_over_the_band_gap_by_DD-RSH-CAM_in_eV": 0.24, "electronic_permittivity_by_r²SCAN": 6.56, "inverse_range_of_the_screening_in_Å⁻¹": 1.22}, "structure": {"cell": {"a": 7.505, "c": 9.626}, "sites": [["Hg", "6c", 0.496, 0.504, 0], ["As", "2a", 0, 0, 0.0128], ["S", "2b", "1/3", "2/3", 0.1328], ["S", "6c", 0.1492, 0.8508, 0.3874], ["Br", "2b", "1/3", "2/3", 0.7174]], "relaxed_in": "r²SCAN", "starting_structure": "a measured one from the Crystallography Open Database"}, "notes_on_the_results": {"notes": ["The share at long range is the inverse of the electronic permittivity, which by perturbation theory in r²SCAN is 6.56, the mean of the principal values 4.82, 7.44 and 7.44. One share is a rough description of screening that differs so much by direction.", "The inverse range, μ = 1.22 Å⁻¹, is fitted to the screening, as calculated at 1944 wavevectors in the random-phase approximation on r²SCAN's bands.", "Band gap in DD-RSH-CAM, with spin–orbit coupling: 2.73 eV, indirect, from a point near k = (0.25, 0.17, 0) to a point near k = (0, 0, 0.17). The least direct gap is 2.98 eV, at Γ. Without the coupling the band gap is 2.74 eV. Here k is in the reciprocal axes of the conventional cell."]}, "run_times": {"this_calculation": ["r²SCAN DFPT permittivity and Born charges with their ground state (18 atoms, 48 k-points, further k-points of its own for the field's response): 66 s on 16 vCPUs (AMD EPYC).", "RPA@r²SCAN dielectric matrix at one q-point with its ground state (18 atoms, 1 k-point, 1,959 empty bands, 150 eV screening cutoff): 60 s on 16 vCPUs (Intel Xeon).", "DD-RSH-CAM single point (18 atoms, 3×3×3 k-mesh): 84 s on 16 vCPUs (Intel Xeon).", "DD-RSH-CAM's screened stand-in single point with band energies (18 atoms, 3×3×3 k-mesh, bands at 5 k-points): 4.7 min on 16 vCPUs (AMD EPYC).", "r²SCAN+SOC single point with band energies (18 atoms, 18 k-points, with a search for the band edges over many further k-points): 25 s on 16 vCPUs (Intel Xeon).", "DD-RSH-CAM+SOC single point (18 atoms, 3×3×3 k-mesh): 8.8 min on 32 vCPUs (AMD EPYC).", "DD-RSH-CAM's screened stand-in+SOC single point with band energies (18 atoms, 3×3×3 k-mesh, bands at 4 k-points): 13 min on 16 vCPUs (AMD EPYC).", "Together these used 10 vCPU-hours."]}}